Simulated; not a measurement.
{"material": "amorphous Zr₂Al₂O₇", "defect": "In in place of Al", "method": "These results are calculated by density functional theory, in the hybrid HSE06 unless a key names another functional. The film is modelled by 6 periodic cells, with no surface, which were chosen from 8 for a low energy and a wide gap. First the learned potential PET-MAD-S 1.6 quenched them from the melt at about 60 K/ps, with springs to keep hot anions from pairing. r²SCAN then aged each by keeping whichever of over 100 local disturbances lowered it, and r²SCAN+rVV10 relaxed it to zero stress. Plain r²SCAN then relaxed its atoms once more. Each site is a random Al atom of a cell. The film only relaxes about the defect, and isn't melted or annealed with it, so an impurity that was there during growth may be bonded otherwise. Our plane-wave PAW DFT code relaxed each charge at fixed volume and spin, first in r²SCAN (500 eV) from distorted starts and from the neighbouring charges' structures, and then in HSE06 (450 eV) from the best of those, at Γ. Spin–orbit coupling and zero-point motion are left out. Charged cells have Kumagai and Oba's correction, and vertical levels that of Gake et al., both in our own code, with the film's dielectric constants from perturbation theory in r²SCAN, at Γ in one to three of its cells.", "known_error": "In our tests, mostly on vacancies, H and main-group guests in oxides and nitrides, a site's thermodynamic level in HSE06 moved by 0.05 eV in VASP at the same structures (root mean square), by 0.2 in a cell four times as large, and by 0.2 with 60% more starts, which moved a mean of six sites by 0.1. Most hardly moved, and a few by 1 eV or more. Those starts moved HSE06's vertical levels by 0.4 eV, and formation energies in both HSE06 and r²SCAN by 0.2, apart from two sites in Si₃N₄. Where we compared them, HSE06's gaps of such cells lay from about 1.5 eV under measured ones (SiO₂ and AlN) to about 1 over (Nb₂O₅), so whether a level near an edge is in a real film's gap isn't settled.", "check_against_measurements": "In HSE06, eleven vertical levels in amorphous oxides were 0.9 eV from measured absorption, photoemission and detrapping energies (root mean square), which misses our bar of 0.6, though an absorption also has the attraction that these leave out. The error in a change was 1.2 eV, against 2.1 for predicting none. HSE06's thermodynamic levels in two silicate glasses failed against redox potentials in melts: under 80% of pairs were in order, and changes were worse than predicting none. A melt compensates each charge and these cells don't, and the errors follow the defect's charge, by about 1 eV for each unit.", "definitions": "A level is the Fermi level at which two relaxed charges are equal in energy, whatever barrier lies between them. A vertical level keeps the atoms of its first charge, and has no attraction between electron and hole. Each method's edges are its own highest filled and lowest empty levels of the same cell with nothing added. They can be tail states, and they and the film's own traps can lie on the miscoordinated atoms that a fast quench leaves. U is the level at which a charge gains an electron less that at which it loses one. It is given only at sites where every carrier is on or beside the defect, and the spin on the In changes in both steps with no bond between anions made or broken, so its mean needn't be the difference of the mean levels. A carrier counts as spread if under about half of it lies in a sphere of 15 atoms' volume. So small a cell can't hold a shallow, hydrogen-like state. A state with no unpaired electron is spin-restricted. Each method has its own state of each charge, which is the lowest that it found, except that one with a spread carrier has to be 0.7 eV lower to count, and one with a carrier trapped elsewhere 0.5 eV. Charges that weren't tried can be lower, as the film itself can trap further carriers. A bond is any contact within 0.45 Å of the covalent radii's sum that no third atom bridges at over 80°. Formation energies have the Fermi level at the method's own valence edge, and exchange atoms with tetragonal In and fcc Al. They leave out what the glass itself gained, where undoing the defect shows a gain. If the In held all the change, its formal valence would be the charge plus 3. An atom's spin or share is that in its Voronoi cell.", "charges_tried": ["+1", "0", "−1", "−2"], "site": "6 of 6", "place_angstrom": [3.17, 3.67, 6.39], "bonds_of_the_Al_that_was_there_in_r2scan": "O at 1.82, O at 1.82, O at 1.84, O at 1.85, O at 1.92 Å", "the_host_cells_atoms_by_number_of_bonds_in_r2scan": {"Al": {"4": 12, "5": 7, "6": 1}, "O": {"2": 2, "3": 62, "4": 5, "5": 1}, "Zr": {"5": 2, "6": 11, "7": 6, "8": 1}}, "structure_before_relaxing_made_from_the_r2scan_host": {"lattice_angstrom": [[11.048, -0.117, -0.36], [-0.117, 11.041, 0.111], [-0.36, 0.111, 11.042]], "positions_angstrom": {"Al1": [9.02, 8.22, 4.74], "Al2": [2.65, 10.62, 2.35], "Al3": [5.67, 11.03, 6.75], "Al4": [3.94, 6.44, 6.28], "Al5": [9.62, 8.71, 8.34], "Al6": [8.91, 4.61, 0.63], "Al7": [7.13, 10.67, 3.68], "Al8": [0.46, 10.47, 6.82], "Al9": [2.37, 8.99, 0.42], "Al10": [9.7, 0.18, 9.19], "Al11": [9.42, 9.19, 0.56], "Al12": [5.94, 4.72, 7.82], "Al13": [8.61, 5.56, 3.72], "Al14": [2.95, 0.6, 6.79], "Al15": [5.96, 3.73, -0.02], "Al16": [4.29, 1.49, 4.34], "Al17": [1.43, 1.29, 10.84], "Al18": [8.94, 4.15, 6.28], "Al19": [6.25, 3.6, 3.49], "O20": [9.26, 1.82, 7.86], "O21": [4.35, 4.64, -0.03], "O22": [7.74, 8.59, 0.64], "O23": [0.22, 1.42, 3.34], "O24": [2.82, 5.28, 5.41], "O25": [0.23, 1.05, 9.61], "O26": [1.49, 5.88, 9.6], "O27": [1.78, 10.68, 0.77], "O28": [10.72, 8.59, 4.51], "O29": [8.55, 9.6, 3.78], "O30": [1.68, 7.55, 1.0], "O31": [3.62, 2.22, 7.44], "O32": [5.72, 3.59, 1.79], "O33": [7.41, 3.96, 7.15], "O34": [0.45, 3.9, 3.93], "O35": [10.13, 4.37, 7.55], "O36": [9.65, 5.37, 5.15], "O37": [1.59, 2.4, 1.07], "O38": [5.91, 9.32, 3.54], "O39": [2.02, 10.0, 6.14], "O40": [4.87, 10.57, 10.47], "O41": [3.09, 2.7, 4.82], "O42": [5.23, 8.0, 10.44], "O43": [5.68, 3.58, 9.15], "O44": [5.26, 7.21, 1.98], "O45": [4.41, 4.82, 7.06], "O46": [6.75, -0.06, 1.81], "O47": [1.39, 3.78, 6.79], "O48": [5.86, 2.08, 4.12], "O49": [8.96, 2.95, 1.48], "O50": [6.36, 1.15, 7.88], "O51": [6.65, 2.02, -0.24], "O52": [7.15, 5.06, 0.29], "O53": [8.7, 8.13, 6.46], "O54": [7.9, 3.97, 3.88], "O55": [1.0, 6.65, 3.8], "O56": [8.74, 3.92, 9.99], "O57": [5.43, 5.19, 3.74], "O58": [5.74, 6.82, 6.0], "O59": [4.36, 0.34, 5.65], "O60": [9.51, 10.76, 1.37], "O61": [3.49, 7.51, 7.73], "O62": [1.48, 9.86, 3.4], "O63": [1.16, 7.09, 6.46], "O64": [2.97, 2.02, 10.27], "O65": [9.52, 2.61, 5.52], "O66": [2.39, 8.85, 9.79], "O67": [6.97, 10.97, 5.52], "O68": [7.81, 7.06, 4.05], "O69": [10.34, 8.38, 1.8], "O70": [2.74, 4.47, 2.14], "O71": [0.64, 3.54, 9.71], "O72": [1.23, 1.02, 7.15], "O73": [7.97, 8.18, 8.98], "O74": [3.69, 7.66, 4.8], "O75": [0.21, 9.27, 8.04], "O76": [6.46, 6.23, 8.55], "O77": [0.48, 5.0, 0.7], "O78": [8.52, 1.05, 3.35], "O79": [5.72, 9.39, 7.47], "O80": [10.39, -0.08, 5.23], "O81": [10.4, 7.07, 8.55], "O82": [3.71, 9.41, 1.6], "O83": [3.69, 10.89, 8.27], "O84": [8.41, 0.96, 10.11], "O85": [9.07, 6.34, 10.84], "O86": [3.33, 1.05, 2.92], "O87": [9.8, 9.58, 10.03], "O88": [9.45, 5.4, 2.22], "O89": [9.04, 10.43, 7.76], "Zr90": [1.86, 2.72, 3.06], "Zr91": [5.63, 7.43, 3.99], "Zr92": [5.73, 9.27, 1.1], "Zr93": [1.75, 8.39, 4.85], "Zr94": [8.14, 1.14, 1.0], "Zr95": [4.26, 9.05, 9.01], "Zr96": [6.95, 7.81, 7.28], "Zr97": [9.71, 2.69, 3.41], "Zr98": [2.29, 4.18, 0.01], "Zr99": [0.23, 2.64, 8.04], "Zr100": [0.19, 6.7, 1.95], "Zr101": [4.57, 1.44, 9.24], "Zr102": [10.38, 5.26, 9.42], "Zr103": [4.54, 5.3, 1.92], "Zr104": [7.62, 2.53, 8.98], "Zr105": [0.82, 5.32, 5.46], "Zr106": [10.43, 10.3, 3.2], "Zr107": [8.82, 0.69, 6.12], "Zr108": [1.4, 7.54, 8.45], "Zr109": [7.1, 7.05, 10.41], "In110": [3.17, 3.67, 6.39]}}, "gap_in_hse06_ev": 5.43, "gap_in_r2scan_ev": 4.22, "levels": [{"charges": "+1/0", "above_valence_edge_in_hse06_ev": 0.79, "below_conduction_edge_in_hse06_ev": 4.64, "above_valence_edge_in_r2scan_ev": 0.13, "notes_on_hse06": ["Here the spin changes on the atoms beside the In, and hardly on the In itself."]}, {"charges": "0/−1", "above_valence_edge_in_hse06_ev": 4.88, "below_conduction_edge_in_hse06_ev": 0.55, "above_valence_edge_in_r2scan_ev": 4.48, "notes_on_hse06": ["Here a carrier lies mainly on the film's atoms beyond the defect's first neighbours at charge −1, in a trap that the film has anyway or that the defect made."]}, {"charges": "−1/−2", "above_valence_edge_in_hse06_ev": 4.32, "below_conduction_edge_in_hse06_ev": 1.11, "above_valence_edge_in_r2scan_ev": 2.92, "notes_on_hse06": ["Here a carrier lies mainly on the film's atoms beyond the defect's first neighbours at charge −1, in a trap that the film has anyway or that the defect made."]}, {"charges": "0/−2", "above_valence_edge_in_hse06_ev": 4.6, "below_conduction_edge_in_hse06_ev": 0.83, "above_valence_edge_in_r2scan_ev": 3.7}], "vertical_levels": [{"from_charge": "+1", "to_charge": "0", "above_valence_edge_in_hse06_ev": 2.3, "below_conduction_edge_in_hse06_ev": 3.13}, {"from_charge": "0", "to_charge": "+1", "above_valence_edge_in_hse06_ev": -0.25, "below_conduction_edge_in_hse06_ev": 5.68, "notes_on_hse06": ["Here it lies within the valence band."]}, {"from_charge": "−2", "to_charge": "−1", "above_valence_edge_in_hse06_ev": 1.8, "below_conduction_edge_in_hse06_ev": 3.63}], "states_in_hse06": [{"charge": "+1", "unpaired_electrons": 1, "carriers": "on or beside the defect", "lowest_of_the_charges_tried_at_fermi_levels": "below 0.79 eV", "formation_energy_in_r2scan_ev": 4.28, "correction_included_in_hse06_ev": 0.25, "bonds_of_the_added_In": "O at 1.99, O at 2.01, O at 2.04, O at 2.05, O at 2.27 Å", "atoms_with_most_spin": [{"atom": "O24", "spin": 0.69, "from_the_added_atom_angstrom": 2.3, "bonds": "Al at 1.87, Zr at 2.20, In at 2.27 Å"}, {"atom": "O74", "spin": 0.2, "from_the_added_atom_angstrom": 4.4, "bonds": "Al at 1.89, Zr at 2.11, Zr at 2.19 Å"}], "other_minima": [{"uncorrected_energy_over_this_in_hse06_ev": 0.1, "unpaired_electrons": 1}], "unpaired_electrons_tried_in_either_method": [1], "starts": {"HSE06": 3, "r²SCAN": 9}, "largest_force_ev_per_angstrom": 0.035, "relaxed_positions_of_atoms_that_moved_over_0.15_angstrom": {"Al4": [4.03, 6.62, 6.33], "O24": [2.87, 5.53, 5.35], "O31": [3.68, 2.02, 7.61], "O41": [3.08, 2.67, 4.66], "O45": [4.53, 5.06, 7.09], "O47": [1.29, 3.93, 6.71], "O58": [5.79, 7.01, 6.0], "Zr101": [4.6, 1.3, 9.37], "Zr105": [0.67, 5.39, 5.41], "In110": [3.3, 3.6, 6.46]}}, {"charge": "0", "unpaired_electrons": 0, "lowest_of_the_charges_tried_at_fermi_levels": "above 0.79 eV and below 4.60 eV", "formation_energy_in_r2scan_ev": 4.41, "bonds_of_the_added_In": "O at 2.02, O at 2.03, O at 2.08, O at 2.09, O at 2.12 Å", "unpaired_electrons_tried_in_either_method": [0], "starts": {"HSE06": 2, "r²SCAN": 10}, "largest_force_ev_per_angstrom": 0.018, "relaxed_positions_of_atoms_that_moved_over_0.15_angstrom": {"O24": [2.82, 5.44, 5.4], "O31": [3.68, 2.03, 7.59], "O41": [3.0, 2.58, 4.68], "O45": [4.53, 5.05, 7.13], "O47": [1.17, 3.83, 6.72], "Zr101": [4.61, 1.3, 9.33]}}, {"charge": "−1", "unpaired_electrons": 1, "carriers": "some trapped elsewhere in the film", "formation_energy_in_r2scan_ev": 8.89, "correction_included_in_hse06_ev": -0.02, "bonds_of_the_added_In": "O at 2.01, O at 2.04, O at 2.08, O at 2.09, O at 2.12 Å", "atoms_with_most_spin": [{"atom": "Zr103", "spin": 0.35, "from_the_added_atom_angstrom": 5.1, "bonds": "O at 2.02, O at 2.05, O at 2.08, O at 2.10, O at 2.12 Å"}, {"atom": "Zr98", "spin": 0.34, "from_the_added_atom_angstrom": 4.9, "bonds": "O at 2.05, O at 2.08, O at 2.10, O at 2.19, O at 2.20, O at 2.32 Å"}], "other_minima": [{"uncorrected_energy_over_this_in_hse06_ev": 0.59, "unpaired_electrons": 1, "carriers": "on or beside the defect"}], "unpaired_electrons_tried_in_either_method": [1], "starts": {"HSE06": 2, "r²SCAN": 15}, "largest_force_ev_per_angstrom": 0.018, "relaxed_positions_of_atoms_that_moved_over_0.15_angstrom": {"O21": [4.36, 4.46, -0.09], "O30": [1.5, 7.64, 0.91], "O31": [3.72, 2.03, 7.58], "O41": [2.89, 2.45, 4.76], "O45": [4.52, 5.03, 7.15], "O47": [1.16, 3.83, 6.72], "O48": [5.7, 2.25, 4.25], "O64": [3.03, 1.74, 10.29], "O70": [2.82, 4.3, 2.25], "O83": [3.81, 10.77, 8.22], "Zr101": [4.64, 1.28, 9.33]}}, {"charge": "−2", "unpaired_electrons": 0, "carriers": "on or beside the defect", "lowest_of_the_charges_tried_at_fermi_levels": "above 4.60 eV", "formation_energy_in_r2scan_ev": 11.81, "correction_included_in_hse06_ev": 0.02, "bonds_of_the_added_In": "O at 2.10, O at 2.16, O at 2.20, O at 2.36, Al at 2.87 Å", "other_minima": [{"uncorrected_energy_over_this_in_hse06_ev": 0.27, "unpaired_electrons": 0}, {"uncorrected_energy_over_this_in_hse06_ev": 0.76, "unpaired_electrons": 2, "carriers": "some trapped elsewhere in the film"}, {"uncorrected_energy_over_this_in_hse06_ev": 1.05, "unpaired_electrons": 0, "carriers": "some trapped elsewhere in the film"}], "unpaired_electrons_tried_in_either_method": [0, 2], "starts": {"HSE06": 4, "r²SCAN": 23}, "largest_force_ev_per_angstrom": 0.021, "relaxed_positions_of_atoms_that_moved_over_0.15_angstrom": {"Al7": [6.99, 10.89, 3.66], "Al13": [8.46, 5.48, 3.76], "Al14": [2.95, 0.79, 6.51], "Al16": [4.35, 1.26, 4.15], "Al19": [6.11, 3.33, 3.6], "O24": [2.93, 5.3, 5.28], "O30": [1.51, 7.59, 0.94], "O35": [10.01, 4.35, 7.67], "O36": [9.61, 5.22, 5.1], "O41": [2.73, 1.93, 4.85], "O45": [4.54, 5.1, 7.12], "O46": [6.84, -0.14, 1.65], "O47": [1.12, 3.82, 6.7], "O48": [6.03, 1.48, 3.62], "O54": [7.77, 3.85, 3.9], "O57": [5.53, 5.31, 3.7], "O58": [5.74, 7.05, 5.95], "O59": [4.48, 0.28, 5.59], "O70": [2.81, 4.34, 2.18], "O83": [3.67, 10.94, 8.11], "O86": [3.41, 0.98, 2.67], "Zr90": [1.81, 2.55, 3.06], "Zr101": [4.49, 1.49, 9.1], "Zr105": [0.95, 5.26, 5.39], "In110": [4.19, 3.59, 5.71]}}]}